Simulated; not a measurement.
{"fragment": "CH3CCH2", "formula": "C3H5", "face": "Mo(110)", "about": "Part of a network of reactions for the thermal atomic layer deposition of Mo on itself. The slab was cut from the crystal at rev-vdW-DF2's lattice (a = 3.149 Å), and is 6.7 Å thick, with its lowest 50% of atoms held. In rev-vdW-DF2's tests of this slab with Cl, CO and an adatom, a finer k-mesh than the energies' moved an energy of adsorption by up to 0.03 eV (1.5%), a wider cell (where the site was the same) by 0.02 eV (0.8%), and more held layers by 0.02 eV (0.9%), where the percentages are of those energies' mean size. ", "method": "Plane-wave PAW DFT. rev-vdW-DF2 made the structures and vibrations, from starts that learned potentials proposed, and r²SCAN+rVV10, optB88-vdW and RPBE are single points on those structures. optB88-vdW is close kin to rev-vdW-DF2, so their agreement shows little, and RPBE has no dispersion, so it binds large fragments too weakly. A star marks what is adsorbed. Each fragment is alone in its cell on a clean face, where a film that grows is crowded and rough. Energies are electronic, with no zero-point energy unless they say so. The slab is Mo64, with its lowest 32 atoms held, in a cell of 1.12 nm² by 22.5 Å, with a dipole correction. Its k-mesh is 2×2 shifted for structures and 3×3 for energies, which are extrapolated from a Gaussian smearing of 0.2 eV. Each energy had a search for lower electronic states. rev-vdW-DF2's also tested for a magnet, and the other methods have spin only where it found one. Free molecules and solids were relaxed in rev-vdW-DF2 too, in cells and meshes of their own, and each method has one cutoff for them and the slab. Atoms count as bonded within 1.22 times the sum of their covalent radii plus 0.1 Å, and hollows of different stacking aren't told apart. Wavenumbers are with the slab held still, so by the reduced mass the stretch of a bond to one of its atoms is too low, by up to about half where that atom is much the lighter.", "search": "The learned potential PET-MAD relaxed 112 starts, which were made by docking it at random sites. It then tried 64 changes to the lowest. Another learned potential relaxed 144 more starts. DFT relaxed 3 of the proposed structures.", "known_errors": ["Against 9 binding energies of H, O and small molecules on Ru, Rh and Ir, derived from measurements, the mean absolute error was 0.33 eV (29% of the mean size) in rev-vdW-DF2, 0.49 (43%) in r²SCAN+rVV10, 0.33 (29%) in optB88-vdW and 0.29 (25%) in RPBE. In rev-vdW-DF2, all of them were too strong. RPBE's error is mostly that of NH₃ and two alkanes, which it binds too weakly or not at all. In rev-vdW-DF2, 7 differences between them of over 0.2 eV (0.61 on average) were 25% off, and 100% had the right sign. So rev-vdW-DF2 missed our pass mark (0.2 eV and 25%, with differences under 50% off and 85% right in sign). Trends between faces are barely tested. No measured case had a halogen, a precursor or a large ligand, or was on Mo or a compound.", "A random 75 early fragments were searched again, about three times as hard and from another seed. In rev-vdW-DF2 that found a state over 0.1 eV lower (3% of a mean formation energy) in 6 of them, by at most 0.8 eV. The larger ones among them had had about 50 to 65 starts on PET-MAD, where later ones have 112."], "first_starts_that_became_something_else_on_PET-MAD": {"CH3CCH* + H*": 77, "CH3CC* + 2 H*": 1}, "formation_energy_eV": {"reaction": "3 CH4(g) → CH3CCH2* + 3.5 H2(g)", "rev-vdW-DF2": 1.28, "r²SCAN+rVV10": 1.42, "optB88-vdW": 1.39, "RPBE": 2.5, "range": "1.22 eV, 74% of their mean size (0.14 eV without RPBE)", "signs": "agree"}, "in_rev-vdW-DF2": {"bonded": "C to 2 Mo; H to 1 Mo; C to 3 Mo; C to 1 Mo", "bonds_to_the_slab_Å": {"C1–Mo(s)": [2.22, 2.37], "H2–Mo(s)": [2.03], "C4–Mo(s)": [2.21, 2.25, 2.31], "C5–Mo(s)": [2.65]}, "own_bonds_Å": {"C1–H2": 1.16, "C1–H3": 1.1, "C1–C4": 1.48, "C4–C5": 1.51, "C5–H6": 1.13, "C5–H7": 1.1, "C5–H8": 1.1}, "bader_charge_e": -0.98, "bader_charges_e": {"C1": -0.38, "H2": -0.03, "H3": 0.04, "C4": -0.62, "C5": -0.01, "H6": -0.03, "H7": 0.03, "H8": 0.02}, "work_function_eV": {"clean": 4.84, "with_it": 4.36}, "d_band_centre_of_the_bonded_atoms_when_clean_eV": -0.21, "largest_move_of_a_slab_atom_Å": 0.1, "wavenumbers_cm-1": "121 151 176 260 299 326 401 499 605 845 871 954 997 1082 1130 1341 1361 1383 1437 2350 2645 2914 2919 2976", "structure_Å": "C1 0.00 0.00 1.82; H2 -0.22 1.13 1.94; H3 -0.45 -0.45 2.72; C4 1.41 -0.36 1.56; C5 2.22 -1.01 2.66; H6 3.10 -1.62 2.29; H7 2.68 -0.25 3.31; H8 1.61 -1.71 3.26; Mo(s) -0.03 -1.35 0.05; Mo(s) -0.99 1.25 0.06; Mo(s) 2.71 -1.35 0.07; Mo(s) 1.86 1.25 0.04"}, "doubts": ["Some of these results are doubtful; see the notes after them."], "notes_on_the_results": {"doubts": ["In DFT 2 of its 3 starts didn't stay whole, and the lowest of those became CH3CCH* + H*, so this minimum may be a high and short-lived one, whose energy is no guide to how strongly the face binds it."]}, "run_times": ["a search for a fragment's poses with the learned potential PET-MAD (72 atoms): 437 s on 16 vCPUs (AMD EPYC).", "relaxations with a learned potential, and not DFT (72 atoms): 21 s on one shared H100.", "rev-vdW-DF2 relaxation of a slab, 4 runs (64 to 72 atoms): 29 to 218 s each on 16 vCPUs (AMD EPYC).", "rev-vdW-DF2 single point on a slab, with a search for lower electronic states, 3 runs (64 to 72 atoms): 19 to 347 s each on 16 vCPUs (AMD EPYC).", "r²SCAN+rVV10 single point on a slab, with a search for lower electronic states, 2 runs (64 to 72 atoms): 123 to 163 s each on 16 vCPUs (AMD EPYC).", "optB88-vdW single point on a slab, with a search for lower electronic states, 2 runs (64 to 72 atoms): 37 to 71 s each on 16 vCPUs (AMD EPYC).", "RPBE single point on a slab, with a search for lower electronic states, 2 runs (64 to 72 atoms): 32 to 47 s each on 16 vCPUs (AMD EPYC).", "rev-vdW-DF2 force constants of an adsorbate by finite differences in the DFT code, 2 runs (72 atoms): 397 to 492 s each on 16 vCPUs (AMD EPYC)."]}